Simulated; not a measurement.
{"formula": "Co5PdTe12", "space_group": "C2/m", "property": "magnetic ground state among collinear orders", "method": {"name": "r²SCAN+rVV10", "program": "dft", "known_error": "On metals of V to Ni other than oxides and halides in our tests, it told rightly whether a magnet has a net moment or is an antiferromagnet in 82 of 96, made strong magnets' net moments 14% too large on average, and gave moments to 13 of 22 that have no magnetic order. Its competing phases and elements may have used any of our builds. Put on one zero, their energies agreed within 0.13 meV per atom in nine of ten, but about one magnetic run in fifty ended in another state."}, "notes": ["The values leave out spin–orbit coupling."], "structure": {"cell": {"a": 6.515, "b": 11.288, "c": 11.682, "beta": 100.83}, "sites": [["Co", "2a", 0, 0, 0], ["Co", "4g", 0, 0.3321, 0], ["Co", "4h", 0, 0.1667, 0.5], ["Pd", "2d", 0, 0.5, 0.5], ["Te", "4i", 0.1089, 0, 0.3796], ["Te", "4i", 0.2945, 0, 0.8854], ["Te", "8j", 0.1346, 0.3248, 0.3796], ["Te", "8j", 0.2055, 0.1667, 0.1155]], "relaxed_in": "r²SCAN+rVV10", "starting_structure": "a calculated one from the Alexandria database"}, "values": {"magnetic_order": "none", "kind_of_order_is_decided_in_this_method": true, "net_moment_μB_per_formula_unit": 0.0}, "ground_state": {"method": "r²SCAN+rVV10", "program": "dft", "energy_above_hull_meV_per_atom": 32}, "notes_on_the_results": {"notes": ["No lower state came from starting with parallel or opposed spins."]}}